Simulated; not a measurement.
{"step": "SiH2* → SiH* + H*", "face": "Rh(111)", "about": "Part of a network of reactions for the thermal atomic layer deposition of Rh on itself. The slab was cut from the crystal at rev-vdW-DF2's lattice (a = 3.811 Å), and is 6.6 Å thick, with its lowest 50% of atoms held. In rev-vdW-DF2's tests of this slab with Cl, CO and an adatom, a finer k-mesh than the energies' moved an energy of adsorption by up to 0.01 eV (0.6%), a wider cell (where the site was the same) by 0.04 eV (2.1%), and more held layers by 0.06 eV (3.0%), where the percentages are of those energies' mean size. The clean slab has no moment in rev-vdW-DF2, but r²SCAN+rVV10 has a magnetic state that is 3 meV an atom lower, which isn't used.", "method": "Plane-wave PAW DFT in our DFT code. rev-vdW-DF2 made the structures and vibrations, from starts that learned potentials proposed, and r²SCAN+rVV10, optB88-vdW and RPBE are single points on those structures. optB88-vdW is close kin to rev-vdW-DF2, so their agreement shows little, and RPBE has no dispersion, so it binds large fragments too weakly. A star marks what is adsorbed. Each fragment is alone in its cell on a clean face, where a film that grows is crowded and rough. Energies are electronic, with no zero-point energy unless they say so. The slab is Rh64, with its lowest 32 atoms held, in a cell of 1.01 nm² by 22.5 Å, with a dipole correction. Its k-mesh is 2×2 shifted for structures and 3×3 shifted for energies, which are extrapolated from a Gaussian smearing of 0.2 eV. Each energy had a search for lower electronic states. rev-vdW-DF2's also tested for a magnet, and the other methods have spin only where it found one. Wavenumbers are with the slab held still, so by the reduced mass the stretch of a bond to one of its atoms is too low, by up to about half where that atom is much the lighter. Reactants and products are each at their lowest found, and apart, from runs that aren't among those timed here. Atoms count as bonded within 1.22 times the sum of their covalent radii plus 0.1 Å, and hollows of different stacking aren't told apart.", "search": "The learned potential PET-MAD began 18 scans and 40 guesses with the bonds half made, and refined the lowest, which it also tried at 24 other places. Another learned potential climbed from 32 copies of the lowest tops. DFT tried 2 of the lowest paths, and a lower one may exist. Moves between sites and conformers are taken to be faster than the step. One calculator jumped between all these structures, which is the likely cause of any warning on its trajectory's energy.", "known_errors": ["Against 15 barriers of small molecules on Ru, Rh, Ir and NiAl, derived from measurements (three are those of functionals that match molecular beams, one of them RPBE), the mean absolute error was 0.41 eV (46% of the mean size) in rev-vdW-DF2, 0.50 (55%) in r²SCAN+rVV10, 0.35 (39%) in optB88-vdW and 0.16 (18%) in RPBE. On average rev-vdW-DF2 put the 7 from the gas 0.56 eV (77%) too low, the 5 splittings on the surface 0.29 eV (31%) too low and the 3 recombinations 0.28 eV (22%) too high. In rev-vdW-DF2, 29 differences between them of over 0.2 eV (0.87 on average) were 58% off, and 86% had the right sign. So rev-vdW-DF2 missed our pass mark (0.2 eV and 25%, with differences under 50% off and 85% right in sign). RPBE met it. Trends between faces are barely tested. No measured case had a halogen, a precursor or a large ligand, or was on Mo or a silicide.", "A random 162 steps were searched again on PET-MAD alone, about three times as hard and from another seed. In rev-vdW-DF2 its top was over 0.1 eV lower (about 14% of a typical barrier) in 24, and that much higher in 11. Only 10 of the lower ones were converged saddles that lead to the products, and those were at most 0.5 eV lower.", "As a test of the program alone, VASP made r²SCAN+rVV10 single points on the same structures for 1099 steps of smaller fragments without spin. Its barriers differed from our DFT code's by a mean 0.004 eV (0.6% of their mean size), and by at most 0.03."], "outcome": "The top is a saddle that was converged on DFT's forces, with a negative curvature along its mode. DFT relaxations from its two sides gave the structures before and after it. Those could stop at 0.05 eV/Å, so either may be a shelf and no true minimum.", "top_above_the_reactants_eV": {"rev-vdW-DF2": 0.0, "r²SCAN+rVV10": 0.0, "optB88-vdW": 0.0, "RPBE": 0.0, "range": "0.00 eV, of values near zero (0.00 eV without RPBE)"}, "reaction_energy_eV": {"rev-vdW-DF2": -0.59, "r²SCAN+rVV10": -0.63, "optB88-vdW": -0.6, "RPBE": -0.61, "range": "0.04 eV, 7% of their mean size (0.04 eV without RPBE)", "signs": "agree"}, "rates": {"about": "By transition-state theory, at kT/h over the highest in free energy of the top and the two sides, with no tunnelling, diffusion or count of equivalent paths. Where two fragments meet, a constant is per site, and is to be multiplied by both coverages. The adsorbate's atoms vibrate harmonically on a rigid slab, with imaginary modes and those under 50 cm⁻¹ raised to that, which understates the entropy of what is loosely bound.", "°C": [200, 300, 400], "forward": {"rev-vdW-DF2_zero_point_change_to_the_top_eV": -0.02, "rev-vdW-DF2_prefactor_over_the_top_at_300_°C_per_s": "6.2e+12", "log10_rate_constant_per_s": {"rev-vdW-DF2": [12.9, 12.9, 12.9], "r²SCAN+rVV10": [12.9, 12.9, 12.9], "optB88-vdW": [12.9, 12.9, 12.9], "RPBE": [12.9, 12.9, 12.9], "range": [0.0, 0.0, 0.0], "range_without_RPBE": [0.0, 0.0, 0.0]}}, "backward": {"rev-vdW-DF2_zero_point_change_to_the_top_eV": -0.09, "rev-vdW-DF2_prefactor_over_the_top_at_300_°C_per_s": "5.6e+13", "log10_rate_constant_per_s": {"rev-vdW-DF2": [8.3, 9.4, 10.1], "r²SCAN+rVV10": [7.8, 9.0, 9.8], "optB88-vdW": [8.1, 9.2, 10.0], "RPBE": [8.0, 9.1, 9.9], "range": [0.5, 0.4, 0.3], "range_without_RPBE": [0.5, 0.4, 0.3]}}}, "in_rev-vdW-DF2": {"apart": {"SiH2*": "Si to 3 Rh; H to 1 Rh (×2)", "H*": "H to 3 Rh", "SiH*": "Si to 3 Rh"}, "along_the_path": {"before": {"eV_against_the_top_on_the_structures_mesh": 0.0, "parting_Si1–H2_Å": 1.88, "bonded": "Si to 3 Rh; H to 1 Rh (×2)"}, "top": {"eV_against_the_top_on_the_structures_mesh": 0.0, "parting_Si1–H2_Å": 1.95, "bonded": "Si to 3 Rh; H to 1 Rh (×2)"}, "after": {"eV_against_the_top_on_the_structures_mesh": -0.65, "parting_Si1–H2_Å": 2.95, "bonded": "Si to 3 Rh; H to 3 Rh (×2)"}}, "at_the_top": {"bonds_to_the_slab_Å": {"Si1–Rh(s)": [2.31, 2.39, 2.39], "H2–Rh(s)": [1.63], "H3–Rh(s)": [1.63]}, "bader_charge_e": 0.59, "bader_charges_e": {"Si1": 0.91, "H2": -0.15, "H3": -0.17}, "work_function_eV": {"clean": 5.43, "with_it": 5.26}, "d_band_centre_of_the_bonded_atoms_when_clean_eV": -1.77, "largest_move_of_a_slab_atom_Å": 0.14, "wavenumbers_cm-1": "125i 94 225 251 311 321 344 1727 1748", "structure_Å": "Si1 0.00 0.00 1.84; H2 1.47 1.28 1.71; H3 -1.46 1.24 1.73; Rh(s) 0.01 -1.47 0.06; Rh(s) -1.38 0.93 0.13; Rh(s) 1.39 0.92 0.13"}}, "notes": ["Past the top further bonds part, to give 2 H* + Si*, so the path doesn't end at the equation's products, and any backward rate follows only from detailed balance."], "run_times": ["a search for a fragment's poses with the learned potential PET-MAD (67 atoms): 159 s on 16 vCPUs (AMD EPYC).", "a search for a step's saddles with the learned potential PET-MAD (67 atoms): 433 s on 16 vCPUs (AMD EPYC).", "rev-vdW-DF2 search for a saddle and its ends in our DFT code, with the learned potential PET-MAD choosing the steps (67 atoms): 720 s on 16 vCPUs (AMD EPYC).", "rev-vdW-DF2 relaxation of a slab in our DFT code (64 atoms): 27 s on 16 vCPUs (AMD EPYC).", "rev-vdW-DF2 single point on a slab in our DFT code, with a search for lower electronic states, 3 runs (64 to 67 atoms): 21 to 254 s each on 16 vCPUs (AMD EPYC).", "r²SCAN+rVV10 single point on a slab in our DFT code, with a search for lower electronic states, 2 runs (64 to 67 atoms): 103 to 158 s each on 16 vCPUs (AMD EPYC).", "optB88-vdW single point on a slab in our DFT code, with a search for lower electronic states, 2 runs (64 to 67 atoms): 43 to 55 s each on 16 vCPUs (AMD EPYC).", "RPBE single point on a slab in our DFT code, with a search for lower electronic states, 2 runs (64 to 67 atoms): 26 to 32 s each on 16 vCPUs (AMD EPYC).", "searches for saddles and their ends with a learned potential, and not DFT (67 atoms): 13 s on one shared H100.", "rev-vdW-DF2 force constants of an adsorbate by finite differences in our DFT code (67 atoms): 165 s on 16 vCPUs (AMD EPYC)."]}